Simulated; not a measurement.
{"series": "The ions of Ir(hfac)(C2H4)ₙ, in the gas", "what_changes": "the number of C2H4 ligands, n", "about": "These values are gathered from the members' own records, and the series may have further members that aren't given here. A pair of members is compared in the methods that have both. The methods disagree on it if two put it in opposite orders, each by more than any stated margin, and it's otherwise too close to tell if one is within that margin. Signs are counted likewise. A percentage is null where the mean size is within the margin. Agreement between methods doesn't show that they're right.", "quantities": [{"quantity": "the vertical ionisation energy, in eV", "methods_and_checks": ["Single points in PySCF, in a triple-zeta basis with diffuse functions (quadruple zeta for CCSD(T)), on ωB97X-D3(BJ) structures, with a shared spin–orbit shift and, unless the value is vertical, zero-point energy. A member may never have been made. The check that follows covers only the members that are marked as within it. On 24 measured vertical ionisation energies of transition metals' compounds (d⁰ and d¹⁰ halides and oxides, metallocenes and two carbonyls), ωB97M-V is off by a mean of 0.22 eV (2.3%), which passes the limit of 5% that was set beforehand, as do its trends."], "members": [{"member": "Ir(hfac)", "ωB97M-V": 7.87, "PBE0-D3(BJ)": 7.94, "r²SCAN-D4": 8.0, "B2GP-PLYP-D3(BJ)": 8.14}, {"member": "Ir(hfac)(C2H4)", "ωB97M-V": 7.77, "PBE0-D3(BJ)": 7.77, "r²SCAN-D4": 7.77, "B2GP-PLYP-D3(BJ)": 7.99}, {"member": "Ir(hfac)(C2H4)2", "ωB97M-V": 7.87, "PBE0-D3(BJ)": 7.83, "r²SCAN-D4": 7.79, "B2GP-PLYP-D3(BJ)": 8.12}], "agreement": {"margin": 0.05, "all methods": {"on_each_member's_sign": {"agree": 3, "disagree": 0}, "on_each_pair's_order": {"agree": 1, "disagree": 0, "too_close_to_tell": 2}}, "PBE0-D3(BJ) against ωB97M-V": {"on_each_member's_sign": {"agree": 3, "disagree": 0}, "on_each_pair's_order": {"agree": 2, "disagree": 0, "too_close_to_tell": 1}, "mean_difference": 0.01, "mean_absolute_difference_as_percent_of_the_mean_size": 0.5, "mean_absolute_difference_in_changes_between_members_as_percent_of_their_mean_size": 110.0}, "r²SCAN-D4 against ωB97M-V": {"on_each_member's_sign": {"agree": 3, "disagree": 0}, "on_each_pair's_order": {"agree": 1, "disagree": 0, "too_close_to_tell": 2}, "mean_difference": 0.0167, "mean_absolute_difference_as_percent_of_the_mean_size": 0.9, "mean_absolute_difference_in_changes_between_members_as_percent_of_their_mean_size": 210.0}, "B2GP-PLYP-D3(BJ) against ωB97M-V": {"on_each_member's_sign": {"agree": 3, "disagree": 0}, "on_each_pair's_order": {"agree": 2, "disagree": 0, "too_close_to_tell": 1}, "mean_difference": 0.247, "mean_absolute_difference_as_percent_of_the_mean_size": 3.1, "mean_absolute_difference_in_changes_between_members_as_percent_of_their_mean_size": 50.0}}}, {"quantity": "the adiabatic ionisation energy, in eV", "methods_and_checks": ["Single points in PySCF, in a triple-zeta basis with diffuse functions (quadruple zeta for CCSD(T)), on ωB97X-D3(BJ) structures, with a shared spin–orbit shift and, unless the value is vertical, zero-point energy. A member may never have been made. Each ion has the lowest form that any start reached. Other isomers weren't searched for, and may lie lower. The check that follows covers only the members that are marked as within it. On 23 measured adiabatic ionisation energies of transition metals' compounds (small oxides, carbonyls, Cp compounds and three monofluorides), ωB97M-V is off by a mean of 0.22 eV (2.9%), which passes the limit of 5% that was set beforehand, as do its trends."], "members": [{"member": "Ir(hfac)", "ωB97M-V": 7.8, "PBE0-D3(BJ)": 7.88, "r²SCAN-D4": 7.96, "B2GP-PLYP-D3(BJ)": 8.08}, {"member": "Ir(hfac)(C2H4)", "ωB97M-V": 7.66, "PBE0-D3(BJ)": 7.68, "r²SCAN-D4": 7.7, "B2GP-PLYP-D3(BJ)": 7.89}, {"member": "Ir(hfac)(C2H4)2", "ωB97M-V": 7.65, "PBE0-D3(BJ)": 7.66, "r²SCAN-D4": 7.65, "B2GP-PLYP-D3(BJ)": 7.94}], "agreement": {"margin": 0.05, "all methods": {"on_each_member's_sign": {"agree": 3, "disagree": 0}, "on_each_pair's_order": {"agree": 2, "disagree": 0, "too_close_to_tell": 1}}, "PBE0-D3(BJ) against ωB97M-V": {"on_each_member's_sign": {"agree": 3, "disagree": 0}, "on_each_pair's_order": {"agree": 2, "disagree": 0, "too_close_to_tell": 1}, "mean_difference": 0.0367, "mean_absolute_difference_as_percent_of_the_mean_size": 0.5, "mean_absolute_difference_in_changes_between_members_as_percent_of_their_mean_size": 46.7}, "r²SCAN-D4 against ωB97M-V": {"on_each_member's_sign": {"agree": 3, "disagree": 0}, "on_each_pair's_order": {"agree": 2, "disagree": 0, "too_close_to_tell": 1}, "mean_difference": 0.0667, "mean_absolute_difference_as_percent_of_the_mean_size": 0.9, "mean_absolute_difference_in_changes_between_members_as_percent_of_their_mean_size": 106.7}, "B2GP-PLYP-D3(BJ) against ωB97M-V": {"on_each_member's_sign": {"agree": 3, "disagree": 0}, "on_each_pair's_order": {"agree": 2, "disagree": 0, "too_close_to_tell": 1}, "mean_difference": 0.267, "mean_absolute_difference_as_percent_of_the_mean_size": 3.5, "mean_absolute_difference_in_changes_between_members_as_percent_of_their_mean_size": 40.0}}}, {"quantity": "the adiabatic electron affinity, in eV", "methods_and_checks": ["Single points in PySCF, in a triple-zeta basis with diffuse functions (quadruple zeta for CCSD(T)), on ωB97X-D3(BJ) structures, with a shared spin–orbit shift and, unless the value is vertical, zero-point energy. A member may never have been made. Each ion has the lowest form that any start reached. Other isomers weren't searched for, and may lie lower. The check that follows covers only the members that are marked as within it. On 36 measured adiabatic electron affinities of transition metals' compounds (mostly oxides and carbonyls, with only two halides), ωB97M-V is off by a mean of 0.20 eV (9.8%), which passes the limit of 12% that was set beforehand, as do its trends."], "members": [{"member": "Ir(hfac)", "note": "In ωB97M-V, Ir(hfac)⁻ is a mixture of spins (⟨S²⟩ is 1.35, against 0.75 for a pure doublet), and no energy is corrected for that.", "ωB97M-V": 1.75, "PBE0-D3(BJ)": 1.79, "r²SCAN-D4": 1.87, "B2GP-PLYP-D3(BJ)": 1.47}, {"member": "Ir(hfac)(C2H4)", "ωB97M-V": 1.93, "PBE0-D3(BJ)": 2.04, "r²SCAN-D4": 2.19, "B2GP-PLYP-D3(BJ)": 2.12}, {"member": "Ir(hfac)(C2H4)2", "ωB97M-V": 1.84, "PBE0-D3(BJ)": 1.91, "r²SCAN-D4": 1.98, "B2GP-PLYP-D3(BJ)": 1.76}], "agreement": {"margin": 0.05, "all methods": {"on_each_member's_sign": {"agree": 3, "disagree": 0}, "on_each_pair's_order": {"agree": 3, "disagree": 0}}, "PBE0-D3(BJ) against ωB97M-V": {"on_each_member's_sign": {"agree": 3, "disagree": 0}, "on_each_pair's_order": {"agree": 3, "disagree": 0}, "mean_difference": 0.0733, "mean_absolute_difference_as_percent_of_the_mean_size": 4.0, "mean_absolute_difference_in_changes_between_members_as_percent_of_their_mean_size": 38.9}, "r²SCAN-D4 against ωB97M-V": {"on_each_member's_sign": {"agree": 3, "disagree": 0}, "on_each_pair's_order": {"agree": 3, "disagree": 0}, "mean_difference": 0.173, "mean_absolute_difference_as_percent_of_the_mean_size": 9.4, "mean_absolute_difference_in_changes_between_members_as_percent_of_their_mean_size": 77.8}, "B2GP-PLYP-D3(BJ) against ωB97M-V": {"on_each_member's_sign": {"agree": 3, "disagree": 0}, "on_each_pair's_order": {"agree": 3, "disagree": 0}, "mean_difference": -0.0567, "mean_absolute_difference_as_percent_of_the_mean_size": 10.0, "mean_absolute_difference_in_changes_between_members_as_percent_of_their_mean_size": 261.1}}}, {"quantity": "the peak of the total cross section for ionisation by electrons, in Å²", "methods_and_checks": ["The binary-encounter-Bethe (BEB) model, on PySCF's Hartree–Fock orbitals with its threshold moved to DFT's ionisation energy, or on G₀W₀'s levels from ωB97X-D3(BJ). Both have core potentials beyond Ne. On 1 measured peak cross section of a transition metal's compound, BEB on Hartree–Fock's levels is off by 0.30 Å² (2.0%), but that is too few to judge."], "members": [{"member": "Ir(hfac)", "BEB on Hartree–Fock's levels": 21.4, "BEB on G₀W₀'s levels": 25.9}, {"member": "Ir(hfac)(C2H4)", "BEB on Hartree–Fock's levels": 26.0, "BEB on G₀W₀'s levels": 31.2}, {"member": "Ir(hfac)(C2H4)2", "BEB on Hartree–Fock's levels": 30.6, "BEB on G₀W₀'s levels": 36.6}], "agreement": {"BEB on G₀W₀'s levels against BEB on Hartree–Fock's levels": {"on_each_member's_sign": {"agree": 3, "disagree": 0}, "on_each_pair's_order": {"agree": 3, "disagree": 0}, "mean_difference": 5.23, "mean_absolute_difference_as_percent_of_the_mean_size": 20.1, "mean_absolute_difference_in_changes_between_members_as_percent_of_their_mean_size": 16.3}}}, {"quantity": "the mean static electronic polarisability, in Å³", "methods_and_checks": ["ωB97M-V without its VV10 term, in PySCF, with all electrons in x2c-TZVPPall and diffuse functions. The polarisability is the electronic part alone, from the dipole in small static fields. The check that follows covers only the members that are marked as within it. On 16 measured polarisabilities (of hydrides, halides, three metallocenes and OsO4), ωB97M-V is off by a mean of 0.31 Å³ (3.6%), which passes the limit of 6% that was set beforehand, as do its trends."], "members": [{"member": "Ir(hfac)", "ωB97M-V": 17.3}, {"member": "Ir(hfac)(C2H4)", "ωB97M-V": 20.8}, {"member": "Ir(hfac)(C2H4)2", "ωB97M-V": 23.9}]}]}